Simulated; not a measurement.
{"formula": "KNaPdH4", "space_group": "I-4m2", "property": "orbital make-up of the electronic states", "method": {"name": "r²SCAN, with Löwdin's projections of the states", "program": "our DFT code", "known_error": "In our tests on 61 crystals, our DFT code and VASP agreed within 0.05 eV on a centre and 1 point on a share nine times in ten, but another choice of orbitals often changes a share by 10 to 60% of itself, and typically moves a centre by 0.1 eV, or by 0.3 for an early metal's d and 0.7 for a metal's p."}, "notes": ["Our DFT code projects the states on free atoms' orbitals, made orthogonal by Löwdin's method, and our own script averages over energy, so counts and shares are approximate.", "A shell's centre is the mean energy of the middle 80% of its filled states, over all its element's atoms, and its marks are the means around their 10% and 90% points. Its count includes its share of the bonds, so a formally empty shell has one too.", "Energies are from the valence-band top, and states are counted down to −12 eV, or −17 for K 3p. A shell may have gaps between its marks, so its centre is a mean and needn't be a level. Weight in a distant band can pull a mark far out, and the centre too.", "The shares of the highest filled and the lowest empty state are means over any states that are degenerate with them. Those within 0.3 eV can differ, since a flatter band nearby can outweigh that state.", "The remaining notes are on the crystal's structure and ground state.", "The gap in r²SCAN is typically 20 to 30% too narrow, by our tests."], "caution": "Some of these results are doubtful; see the notes after them.", "values": {"filled_shells": {"K 3p": {"electrons_per_atom": 6.0, "centre_eV": -12.16, "lower_mark_eV": -12.2, "upper_mark_eV": -12.1}, "Pd 4d": {"electrons_per_atom": 9.3, "centre_eV": -1.28, "lower_mark_eV": -4.1, "upper_mark_eV": -0.3}, "H 1s": {"electrons_per_atom": 1.3, "centre_eV": -1.86, "lower_mark_eV": -4.2, "upper_mark_eV": -0.6}}, "shares_within_0.3_eV_of_the_valence_band_top_percent": {"Pd 4d": 71, "H 1s": 11, "the rest": 18}, "shares_within_0.3_eV_of_the_conduction_band_bottom_percent": {"H 1s": 4, "Pd 4d": 2, "the rest": 95}, "shares_of_the_highest_filled_state_percent": {"Pd 4d": 72, "H 1s": 9, "the rest": 19}, "shares_of_the_lowest_empty_state_percent": {"Pd 4d": 1, "the rest": 99}}, "structure": {"cell": {"a": 5.591, "c": 7.182}, "sites": [["K", "2a", 0, 0, 0], ["Na", "2b", 0, 0, 0.5], ["Pd", "2c", 0, 0.5, 0.25], ["H", "8h", 0.2079, 0.7079, 0.25]], "relaxed_in": "r²SCAN", "starting_structure": "a calculated one from the Open Quantum Materials Database"}, "ground_state": {"method": "r²SCAN", "program": "our DFT code", "energy_above_hull_meV_per_atom": 29, "magnetic_order": "none"}, "notes_on_the_results": {"notes": ["The highest energy at which K 3p holds most of the states is −12.12 eV, and the next band begins 7.30 eV above that.", "The rest of the states lies in shells that aren't named, such as most elements' outer s, or in no orbital, as between the atoms. At the conduction-band bottom it is so large that the named shells are a poor description. Most metals' empty p shells aren't projected on, so their neighbours' counts and shares take in part of that weight."]}, "run_times": {"this_property": ["Our DFT code, r²SCAN single point with density of states (7 atoms, 7×7×7 k-mesh, 14×14×14 k-mesh for the density of states): 6 s on 16 vCPUs (AMD EPYC)."]}}